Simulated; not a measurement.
{"series": "the passivants of one O vacancy (at O221, a vacancy of O) in a stack of amorphous ZrO₂ on amorphous Al₂O₃, by the passivant", "what_changes": "the passivant", "about": "These values are gathered from the members' own records, and the series may have further members that aren't given here. A pair of members is compared in the methods that have both. The methods disagree on it if two put it in opposite orders, each by more than any stated margin, and it's otherwise too close to tell if one is within that margin. Signs are counted likewise. A percentage is null where the mean size is within the margin. Agreement between methods doesn't show that they're right.", "quantities": [{"quantity": "the binding energy against the free atoms or radicals, in eV, with the Fermi level at mid-gap in amorphous ZrO₂", "methods_and_checks": ["Plane-wave PAW DFT, with waves that fade out about a cutoff of 510 eV and end at 561, the one k-point (¼, ¼, ¼) and 0.01 eV of Gaussian smearing. The meta-GGA r²SCAN and the screened hybrid HSE06 each relaxed all the atoms, at a fixed lattice. The learned potential PET-MAD proposed the forms. Each defect is in its lowest held charge, and a group such as OH is whole unless a note says otherwise. A layer's band edges are calculated apart, in the same functional on a k-mesh, and lined up by the potential at its inner atoms. They are the bulk material's, and lack a thin layer's confinement, though a monolayer's are those of the lone sheet. A crystal's have r²SCAN's shift from spin–orbit coupling, which nothing else has, and a glass's lie in the tails of its bands. Against 10 measured activation energies of H₂'s reaction with dangling bonds and of the H's loss, with zero-point terms, HSE06 was 0.35 eV off on average (16% of their size). That missed our marks, but beat predicting no change between like cases. The others' mean misses were: HISS 0.36 eV (17%), r²SCAN 0.39 eV (18%). At the Si and Ge of a channel, its barriers counted from H₂ in the gas were on average 0.33 eV too low (21%), and its energies to free an H atom 0.48 eV too high (18%). Some of the measured barriers count from H₂ dissolved in the oxide, which could move that first error by 0.1 eV (6%) either way. Those are all in Si, SiGe, SiC or SiO₂, and no other material's, passivant's or step's energy was checked. r²SCAN's anharmonic X–H stretches were on average 2.6% from 12 measured ones, some of them on free surfaces. That failed our check, as it did no better between like cases than predicting no change. Against 10 measured levels of dangling bonds at Si and SiC under SiO₂, HSE06 was 0.58 eV off on average (28% of the gap). That failed our check, as it did no better between like cases than predicting no change. On Si its +1/0 levels were on average 0.31 eV too low (28%), and its 0/−1 levels 0.13 eV too high (12%). On SiC those of a C adatom over a second-layer C, which may not be the measured centre, were 2.01 eV too high (62%). Against 46 measured levels of main-group defects in bulk crystals, placed in the middle of such stacks' channels, HSE06 gave a value for 43, and was 0.13 eV off on average (7% of the gap). That missed our marks, but beat predicting no change between like cases. Against 24 measured levels of transition metals placed likewise, HSE06 was 0.18 eV off on average (13% of the gap). That passed our check. Against 9 measured levels in insulators, which are less surely assigned, HSE06 gave a value for 7, and was 0.54 eV off on average (8% of the insulator's calculated gap), mostly too low. That missed our marks, but beat predicting no change between like cases. Against 36 measured valence offsets at insulators, HSE06 was 0.73 eV off on average (36% of their size), mostly too low. That missed our marks, but beat predicting no change between like cases. HSE06's isotropic hyperfine couplings were a median of 22% from 9 measured ones. That missed our marks, but beat predicting no change between like cases."], "members": [{"member": "2 F", "note": "At mid-gap HSE06 has the charge +2 when bare, and 0 with the passivant. Bare: In HSE06's charge +2 and +1 every held start rebonded, so that the defect left the site at which it was made, or spread into the glass. A level to a charge that stayed includes that rearrangement, which needn't be undone when the carrier returns. Bare: In r²SCAN charge 0 lies 0.98 eV lower, by its relaxation alone, once the defect has moved to a site nearby, which isn't counted here. Bare: In charge −2 the atoms ended in different forms in HSE06 and r²SCAN, so part of their difference is one of structure. With the passivant: In r²SCAN charge +2 lies 0.71 eV lower, by its relaxation alone, once the defect has moved to a site nearby, which isn't counted here. With the passivant: In HSE06 these atoms have left their sites in the clean stack, by up to 2.9 Å: in charge +2 and +1, O179. The energies and levels of such a charge include that rearrangement. With the passivant: In charge +1 the atoms ended in different forms in HSE06 and r²SCAN, so part of their difference is one of structure. With the passivant: In HSE06's charge +2 the stack's own anions have bonded to each other (O179–O226), which takes two holes. A level that makes such a bond may be the stack's own, and the search reaches it beside only some defects.", "HSE06": 7.33, "HISS": 7.3, "r²SCAN": 8.45}, {"member": "2 H", "note": "At mid-gap HSE06 has the charge +2 when bare, and +4 with the passivant. In HSE06's charge +4 the passivant has left the vacancy's neighbours, and bonds only to O116 and O243. The vacancy has itself moved or spread, so that charge's energies and levels include a rearrangement, which the bare defect's may lack. In HSE06's charge +3 the passivant has left the vacancy's neighbours, and bonds only to O116 and O243. The vacancy has itself moved or spread, so that charge's energies and levels include a rearrangement, which the bare defect's may lack. Bare: In HSE06's charge +2 and +1 every held start rebonded, so that the defect left the site at which it was made, or spread into the glass. A level to a charge that stayed includes that rearrangement, which needn't be undone when the carrier returns. Bare: In r²SCAN charge 0 lies 0.98 eV lower, by its relaxation alone, once the defect has moved to a site nearby, which isn't counted here. Bare: In charge −2 the atoms ended in different forms in HSE06 and r²SCAN, so part of their difference is one of structure. With the passivant: In HSE06's charge +4 and +3 every held start rebonded, so that the defect left the site at which it was made, or spread into the glass. A level to a charge that stayed includes that rearrangement, which needn't be undone when the carrier returns. With the passivant: In r²SCAN charge +2 lies 0.75 eV lower, by its relaxation alone, once the defect has moved to a site nearby, which isn't counted here.", "HSE06": 5.01, "HISS": 5.37, "r²SCAN": 4.57}, {"member": "F", "note": "At mid-gap HSE06 has the charge +2 when bare, and +1 with the passivant. In HSE06's charge +1 the passivated vacancy has moved or spread, by the test that the bare one has. Such a charge's energies and levels include that rearrangement. Bare: In HSE06's charge +2 and +1 every held start rebonded, so that the defect left the site at which it was made, or spread into the glass. A level to a charge that stayed includes that rearrangement, which needn't be undone when the carrier returns. Bare: In r²SCAN charge 0 lies 0.98 eV lower, by its relaxation alone, once the defect has moved to a site nearby, which isn't counted here. Bare: In charge −2 the atoms ended in different forms in HSE06 and r²SCAN, so part of their difference is one of structure. With the passivant: In HSE06 these atoms have left their sites in the clean stack, by up to 2.0 Å: in charge +3 and +2, O50; in charge +1, F251 and O50. The energies and levels of such a charge include that rearrangement. With the passivant: In HSE06's charge +3 and +2 the stack has rebonded well beyond the defect, and an atom over 5 Å away has moved by over 1 Å. Its energy and levels include that rearrangement. With the passivant: In HSE06's charge +3 the stack's own anions have bonded to each other (O116–O188), which takes two holes. A level that makes such a bond may be the stack's own, and the search reaches it beside only some defects.", "HSE06": 3.62, "HISS": 3.57, "r²SCAN": 4.19}, {"member": "H", "note": "At mid-gap HSE06 has the charge +2 when bare, and +3 with the passivant. In HSE06's charge +3 the passivant has left the vacancy's neighbours, and bonds only to O117. The vacancy has itself moved or spread, so that charge's energies and levels include a rearrangement, which the bare defect's may lack. In HSE06's charge +2 the passivant has left the vacancy's neighbours, and bonds only to O82. The vacancy has itself moved or spread, so that charge's energies and levels include a rearrangement, which the bare defect's may lack. In HSE06's charge +1 the passivated vacancy has moved or spread, by the test that the bare one has. Such a charge's energies and levels include that rearrangement. Bare: In HSE06's charge +2 and +1 every held start rebonded, so that the defect left the site at which it was made, or spread into the glass. A level to a charge that stayed includes that rearrangement, which needn't be undone when the carrier returns. Bare: In r²SCAN charge 0 lies 0.98 eV lower, by its relaxation alone, once the defect has moved to a site nearby, which isn't counted here. Bare: In charge −2 the atoms ended in different forms in HSE06 and r²SCAN, so part of their difference is one of structure. With the passivant: In r²SCAN charge +2 lies 0.47 eV lower, by its relaxation alone, once the defect has moved to a site nearby, which isn't counted here. With the passivant: In HSE06 these atoms have left their sites in the clean stack, by up to 2.9 Å: in charge +3 and +2, O50; in charge +1, H251 and O50. The energies and levels of such a charge include that rearrangement. With the passivant: In HSE06's charge +1 the stack has rebonded well beyond the defect, and an atom over 5 Å away has moved by over 1 Å. Its energy and levels include that rearrangement.", "HSE06": 2.57, "HISS": 2.79, "r²SCAN": 2.5}, {"member": "N", "note": "At mid-gap HSE06 has the charge +2 when bare, and −1 with the passivant. In HSE06's charge +4 and +2 the passivated vacancy has moved or spread, by the test that the bare one has. Such a charge's energies and levels include that rearrangement. Bare: In HSE06's charge +2 and +1 every held start rebonded, so that the defect left the site at which it was made, or spread into the glass. A level to a charge that stayed includes that rearrangement, which needn't be undone when the carrier returns. Bare: In r²SCAN charge 0 lies 0.98 eV lower, by its relaxation alone, once the defect has moved to a site nearby, which isn't counted here. Bare: In charge −2 the atoms ended in different forms in HSE06 and r²SCAN, so part of their difference is one of structure. With the passivant: In HSE06's charge +5 every held start rebonded, so that the defect left the site at which it was made, or spread into the glass. A level to a charge that stayed includes that rearrangement, which needn't be undone when the carrier returns. With the passivant: In HSE06 these atoms have left their sites in the clean stack, by up to 3.7 Å: in charge +4, N251, O50, O74 and O245; in charge +3, O74; in charge +2, N251 and O50. The energies and levels of such a charge include that rearrangement. With the passivant: In charge +5 and +4 the atoms ended in different forms in HSE06 and r²SCAN, so part of their difference is one of structure. With the passivant: In HSE06's charge +4 and −1 the stack has rebonded well beyond the defect, and an atom over 5 Å away has moved by over 1 Å. Its energy and levels include that rearrangement. With the passivant: In HSE06 the far atoms' potential fits the model of charge +5 and +4 poorly, so its correction is less sure.", "HSE06": 2.0, "HISS": 1.56, "r²SCAN": 2.82}], "agreement": {"margin": 0.05, "all methods": {"on_each_member's_sign": {"agree": 5, "disagree": 0}, "on_each_pair's_order": {"agree": 9, "disagree": 1}}, "HISS against HSE06": {"on_each_member's_sign": {"agree": 5, "disagree": 0}, "on_each_pair's_order": {"agree": 10, "disagree": 0}, "mean_difference": 0.012, "mean_absolute_difference_as_percent_of_the_mean_size": 5.4, "mean_absolute_difference_in_changes_between_members_as_percent_of_their_mean_size": 14.3}, "r²SCAN against HSE06": {"on_each_member's_sign": {"agree": 5, "disagree": 0}, "on_each_pair's_order": {"agree": 9, "disagree": 1}, "mean_difference": 0.4, "mean_absolute_difference_as_percent_of_the_mean_size": 14.7, "mean_absolute_difference_in_changes_between_members_as_percent_of_their_mean_size": 30.6}}}, {"quantity": "the energy that passivation takes up, in eV, with atoms exchanged with their elements and the Fermi level at mid-gap in amorphous ZrO₂", "methods_and_checks": ["Plane-wave PAW DFT, with waves that fade out about a cutoff of 510 eV and end at 561, the one k-point (¼, ¼, ¼) and 0.01 eV of Gaussian smearing. The meta-GGA r²SCAN and the screened hybrid HSE06 each relaxed all the atoms, at a fixed lattice. The learned potential PET-MAD proposed the forms. Each defect is in its lowest held charge, and a group such as OH is whole unless a note says otherwise. A layer's band edges are calculated apart, in the same functional on a k-mesh, and lined up by the potential at its inner atoms. They are the bulk material's, and lack a thin layer's confinement, though a monolayer's are those of the lone sheet. A crystal's have r²SCAN's shift from spin–orbit coupling, which nothing else has, and a glass's lie in the tails of its bands. Against 10 measured activation energies of H₂'s reaction with dangling bonds and of the H's loss, with zero-point terms, HSE06 was 0.35 eV off on average (16% of their size). That missed our marks, but beat predicting no change between like cases. The others' mean misses were: HISS 0.36 eV (17%), r²SCAN 0.39 eV (18%). At the Si and Ge of a channel, its barriers counted from H₂ in the gas were on average 0.33 eV too low (21%), and its energies to free an H atom 0.48 eV too high (18%). Some of the measured barriers count from H₂ dissolved in the oxide, which could move that first error by 0.1 eV (6%) either way. Those are all in Si, SiGe, SiC or SiO₂, and no other material's, passivant's or step's energy was checked. r²SCAN's anharmonic X–H stretches were on average 2.6% from 12 measured ones, some of them on free surfaces. That failed our check, as it did no better between like cases than predicting no change. Against 10 measured levels of dangling bonds at Si and SiC under SiO₂, HSE06 was 0.58 eV off on average (28% of the gap). That failed our check, as it did no better between like cases than predicting no change. On Si its +1/0 levels were on average 0.31 eV too low (28%), and its 0/−1 levels 0.13 eV too high (12%). On SiC those of a C adatom over a second-layer C, which may not be the measured centre, were 2.01 eV too high (62%). Against 46 measured levels of main-group defects in bulk crystals, placed in the middle of such stacks' channels, HSE06 gave a value for 43, and was 0.13 eV off on average (7% of the gap). That missed our marks, but beat predicting no change between like cases. Against 24 measured levels of transition metals placed likewise, HSE06 was 0.18 eV off on average (13% of the gap). That passed our check. Against 9 measured levels in insulators, which are less surely assigned, HSE06 gave a value for 7, and was 0.54 eV off on average (8% of the insulator's calculated gap), mostly too low. That missed our marks, but beat predicting no change between like cases. Against 36 measured valence offsets at insulators, HSE06 was 0.73 eV off on average (36% of their size), mostly too low. That missed our marks, but beat predicting no change between like cases. HSE06's isotropic hyperfine couplings were a median of 22% from 9 measured ones. That missed our marks, but beat predicting no change between like cases."], "members": [{"member": "2 F", "note": "At mid-gap HSE06 has the charge +2 when bare, and 0 with the passivant. Bare: In HSE06's charge +2 and +1 every held start rebonded, so that the defect left the site at which it was made, or spread into the glass. A level to a charge that stayed includes that rearrangement, which needn't be undone when the carrier returns. Bare: In r²SCAN charge 0 lies 0.98 eV lower, by its relaxation alone, once the defect has moved to a site nearby, which isn't counted here. Bare: In charge −2 the atoms ended in different forms in HSE06 and r²SCAN, so part of their difference is one of structure. With the passivant: In r²SCAN charge +2 lies 0.71 eV lower, by its relaxation alone, once the defect has moved to a site nearby, which isn't counted here. With the passivant: In HSE06 these atoms have left their sites in the clean stack, by up to 2.9 Å: in charge +2 and +1, O179. The energies and levels of such a charge include that rearrangement. With the passivant: In charge +1 the atoms ended in different forms in HSE06 and r²SCAN, so part of their difference is one of structure. With the passivant: In HSE06's charge +2 the stack's own anions have bonded to each other (O179–O226), which takes two holes. A level that makes such a bond may be the stack's own, and the search reaches it beside only some defects.", "HSE06": -5.78, "HISS": -6.0, "r²SCAN": -6.74}, {"member": "2 H", "note": "At mid-gap HSE06 has the charge +2 when bare, and +4 with the passivant. In HSE06's charge +4 the passivant has left the vacancy's neighbours, and bonds only to O116 and O243. The vacancy has itself moved or spread, so that charge's energies and levels include a rearrangement, which the bare defect's may lack. In HSE06's charge +3 the passivant has left the vacancy's neighbours, and bonds only to O116 and O243. The vacancy has itself moved or spread, so that charge's energies and levels include a rearrangement, which the bare defect's may lack. Bare: In HSE06's charge +2 and +1 every held start rebonded, so that the defect left the site at which it was made, or spread into the glass. A level to a charge that stayed includes that rearrangement, which needn't be undone when the carrier returns. Bare: In r²SCAN charge 0 lies 0.98 eV lower, by its relaxation alone, once the defect has moved to a site nearby, which isn't counted here. Bare: In charge −2 the atoms ended in different forms in HSE06 and r²SCAN, so part of their difference is one of structure. With the passivant: In HSE06's charge +4 and +3 every held start rebonded, so that the defect left the site at which it was made, or spread into the glass. A level to a charge that stayed includes that rearrangement, which needn't be undone when the carrier returns. With the passivant: In r²SCAN charge +2 lies 0.75 eV lower, by its relaxation alone, once the defect has moved to a site nearby, which isn't counted here.", "HSE06": -0.48, "HISS": -0.84, "r²SCAN": 0.1}, {"member": "F", "note": "At mid-gap HSE06 has the charge +2 when bare, and +1 with the passivant. In HSE06's charge +1 the passivated vacancy has moved or spread, by the test that the bare one has. Such a charge's energies and levels include that rearrangement. Bare: In HSE06's charge +2 and +1 every held start rebonded, so that the defect left the site at which it was made, or spread into the glass. A level to a charge that stayed includes that rearrangement, which needn't be undone when the carrier returns. Bare: In r²SCAN charge 0 lies 0.98 eV lower, by its relaxation alone, once the defect has moved to a site nearby, which isn't counted here. Bare: In charge −2 the atoms ended in different forms in HSE06 and r²SCAN, so part of their difference is one of structure. With the passivant: In HSE06 these atoms have left their sites in the clean stack, by up to 2.0 Å: in charge +3 and +2, O50; in charge +1, F251 and O50. The energies and levels of such a charge include that rearrangement. With the passivant: In HSE06's charge +3 and +2 the stack has rebonded well beyond the defect, and an atom over 5 Å away has moved by over 1 Å. Its energy and levels include that rearrangement. With the passivant: In HSE06's charge +3 the stack's own anions have bonded to each other (O116–O188), which takes two holes. A level that makes such a bond may be the stack's own, and the search reaches it beside only some defects.", "HSE06": -2.84, "HISS": -2.92, "r²SCAN": -3.33}, {"member": "H", "note": "At mid-gap HSE06 has the charge +2 when bare, and +3 with the passivant. In HSE06's charge +3 the passivant has left the vacancy's neighbours, and bonds only to O117. The vacancy has itself moved or spread, so that charge's energies and levels include a rearrangement, which the bare defect's may lack. In HSE06's charge +2 the passivant has left the vacancy's neighbours, and bonds only to O82. The vacancy has itself moved or spread, so that charge's energies and levels include a rearrangement, which the bare defect's may lack. In HSE06's charge +1 the passivated vacancy has moved or spread, by the test that the bare one has. Such a charge's energies and levels include that rearrangement. Bare: In HSE06's charge +2 and +1 every held start rebonded, so that the defect left the site at which it was made, or spread into the glass. A level to a charge that stayed includes that rearrangement, which needn't be undone when the carrier returns. Bare: In r²SCAN charge 0 lies 0.98 eV lower, by its relaxation alone, once the defect has moved to a site nearby, which isn't counted here. Bare: In charge −2 the atoms ended in different forms in HSE06 and r²SCAN, so part of their difference is one of structure. With the passivant: In r²SCAN charge +2 lies 0.47 eV lower, by its relaxation alone, once the defect has moved to a site nearby, which isn't counted here. With the passivant: In HSE06 these atoms have left their sites in the clean stack, by up to 2.9 Å: in charge +3 and +2, O50; in charge +1, H251 and O50. The energies and levels of such a charge include that rearrangement. With the passivant: In HSE06's charge +1 the stack has rebonded well beyond the defect, and an atom over 5 Å away has moved by over 1 Å. Its energy and levels include that rearrangement.", "HSE06": -0.31, "HISS": -0.53, "r²SCAN": -0.17}, {"member": "N", "note": "At mid-gap HSE06 has the charge +2 when bare, and −1 with the passivant. In HSE06's charge +4 and +2 the passivated vacancy has moved or spread, by the test that the bare one has. Such a charge's energies and levels include that rearrangement. Bare: In HSE06's charge +2 and +1 every held start rebonded, so that the defect left the site at which it was made, or spread into the glass. A level to a charge that stayed includes that rearrangement, which needn't be undone when the carrier returns. Bare: In r²SCAN charge 0 lies 0.98 eV lower, by its relaxation alone, once the defect has moved to a site nearby, which isn't counted here. Bare: In charge −2 the atoms ended in different forms in HSE06 and r²SCAN, so part of their difference is one of structure. With the passivant: In HSE06's charge +5 every held start rebonded, so that the defect left the site at which it was made, or spread into the glass. A level to a charge that stayed includes that rearrangement, which needn't be undone when the carrier returns. With the passivant: In HSE06 these atoms have left their sites in the clean stack, by up to 3.7 Å: in charge +4, N251, O50, O74 and O245; in charge +3, O74; in charge +2, N251 and O50. The energies and levels of such a charge include that rearrangement. With the passivant: In charge +5 and +4 the atoms ended in different forms in HSE06 and r²SCAN, so part of their difference is one of structure. With the passivant: In HSE06's charge +4 and −1 the stack has rebonded well beyond the defect, and an atom over 5 Å away has moved by over 1 Å. Its energy and levels include that rearrangement. With the passivant: In HSE06 the far atoms' potential fits the model of charge +5 and +4 poorly, so its correction is less sure.", "HSE06": 2.91, "HISS": 3.13, "r²SCAN": 1.97}], "agreement": {"margin": 0.05, "all methods": {"on_each_member's_sign": {"agree": 4, "disagree": 1}, "on_each_pair's_order": {"agree": 9, "disagree": 1}}, "HISS against HSE06": {"on_each_member's_sign": {"agree": 5, "disagree": 0}, "on_each_pair's_order": {"agree": 10, "disagree": 0}, "mean_difference": -0.132, "mean_absolute_difference_as_percent_of_the_mean_size": 8.9, "mean_absolute_difference_in_changes_between_members_as_percent_of_their_mean_size": 6.5}, "r²SCAN against HSE06": {"on_each_member's_sign": {"agree": 4, "disagree": 1}, "on_each_pair's_order": {"agree": 9, "disagree": 1}, "mean_difference": -0.334, "mean_absolute_difference_as_percent_of_the_mean_size": 25.2, "mean_absolute_difference_in_changes_between_members_as_percent_of_their_mean_size": 20.9}}}, {"quantity": "the level +2/+1 with the passivant, in eV over the valence edge of amorphous ZrO₂", "methods_and_checks": ["Plane-wave PAW DFT, with waves that fade out about a cutoff of 510 eV and end at 561, the one k-point (¼, ¼, ¼) and 0.01 eV of Gaussian smearing. The meta-GGA r²SCAN and the screened hybrid HSE06 each relaxed all the atoms, at a fixed lattice. The learned potential PET-MAD proposed the forms. Each defect is in its lowest held charge, and a group such as OH is whole unless a note says otherwise. A layer's band edges are calculated apart, in the same functional on a k-mesh, and lined up by the potential at its inner atoms. They are the bulk material's, and lack a thin layer's confinement, though a monolayer's are those of the lone sheet. A crystal's have r²SCAN's shift from spin–orbit coupling, which nothing else has, and a glass's lie in the tails of its bands. Against 10 measured activation energies of H₂'s reaction with dangling bonds and of the H's loss, with zero-point terms, HSE06 was 0.35 eV off on average (16% of their size). That missed our marks, but beat predicting no change between like cases. The others' mean misses were: HISS 0.36 eV (17%), r²SCAN 0.39 eV (18%). At the Si and Ge of a channel, its barriers counted from H₂ in the gas were on average 0.33 eV too low (21%), and its energies to free an H atom 0.48 eV too high (18%). Some of the measured barriers count from H₂ dissolved in the oxide, which could move that first error by 0.1 eV (6%) either way. Those are all in Si, SiGe, SiC or SiO₂, and no other material's, passivant's or step's energy was checked. r²SCAN's anharmonic X–H stretches were on average 2.6% from 12 measured ones, some of them on free surfaces. That failed our check, as it did no better between like cases than predicting no change. Against 10 measured levels of dangling bonds at Si and SiC under SiO₂, HSE06 was 0.58 eV off on average (28% of the gap). That failed our check, as it did no better between like cases than predicting no change. On Si its +1/0 levels were on average 0.31 eV too low (28%), and its 0/−1 levels 0.13 eV too high (12%). On SiC those of a C adatom over a second-layer C, which may not be the measured centre, were 2.01 eV too high (62%). Against 46 measured levels of main-group defects in bulk crystals, placed in the middle of such stacks' channels, HSE06 gave a value for 43, and was 0.13 eV off on average (7% of the gap). That missed our marks, but beat predicting no change between like cases. Against 24 measured levels of transition metals placed likewise, HSE06 was 0.18 eV off on average (13% of the gap). That passed our check. Against 9 measured levels in insulators, which are less surely assigned, HSE06 gave a value for 7, and was 0.54 eV off on average (8% of the insulator's calculated gap), mostly too low. That missed our marks, but beat predicting no change between like cases. Against 36 measured valence offsets at insulators, HSE06 was 0.73 eV off on average (36% of their size), mostly too low. That missed our marks, but beat predicting no change between like cases. HSE06's isotropic hyperfine couplings were a median of 22% from 9 measured ones. That missed our marks, but beat predicting no change between like cases."], "members": [{"member": "2 F", "note": "In HSE06 these two charges are never the lowest together. Bare: In HSE06's charge +2 and +1 every held start rebonded, so that the defect left the site at which it was made, or spread into the glass. A level to a charge that stayed includes that rearrangement, which needn't be undone when the carrier returns. Bare: In r²SCAN charge 0 lies 0.98 eV lower, by its relaxation alone, once the defect has moved to a site nearby, which isn't counted here. Bare: In charge −2 the atoms ended in different forms in HSE06 and r²SCAN, so part of their difference is one of structure. With the passivant: In r²SCAN charge +2 lies 0.71 eV lower, by its relaxation alone, once the defect has moved to a site nearby, which isn't counted here. With the passivant: In HSE06 these atoms have left their sites in the clean stack, by up to 2.9 Å: in charge +2 and +1, O179. The energies and levels of such a charge include that rearrangement. With the passivant: In charge +1 the atoms ended in different forms in HSE06 and r²SCAN, so part of their difference is one of structure. With the passivant: In HSE06's charge +2 the stack's own anions have bonded to each other (O179–O226), which takes two holes. A level that makes such a bond may be the stack's own, and the search reaches it beside only some defects.", "HSE06": 0.99, "HISS": 1.39, "TASK": 0.09, "r²SCAN": -0.01}, {"member": "2 H", "note": "In HSE06 these two charges are never the lowest together. In HSE06's charge +4 the passivant has left the vacancy's neighbours, and bonds only to O116 and O243. The vacancy has itself moved or spread, so that charge's energies and levels include a rearrangement, which the bare defect's may lack. In HSE06's charge +3 the passivant has left the vacancy's neighbours, and bonds only to O116 and O243. The vacancy has itself moved or spread, so that charge's energies and levels include a rearrangement, which the bare defect's may lack. Bare: In HSE06's charge +2 and +1 every held start rebonded, so that the defect left the site at which it was made, or spread into the glass. A level to a charge that stayed includes that rearrangement, which needn't be undone when the carrier returns. Bare: In r²SCAN charge 0 lies 0.98 eV lower, by its relaxation alone, once the defect has moved to a site nearby, which isn't counted here. Bare: In charge −2 the atoms ended in different forms in HSE06 and r²SCAN, so part of their difference is one of structure. With the passivant: In HSE06's charge +4 and +3 every held start rebonded, so that the defect left the site at which it was made, or spread into the glass. A level to a charge that stayed includes that rearrangement, which needn't be undone when the carrier returns. With the passivant: In r²SCAN charge +2 lies 0.75 eV lower, by its relaxation alone, once the defect has moved to a site nearby, which isn't counted here.", "HSE06": 4.38, "HISS": 5.06, "TASK": 3.53, "r²SCAN": 3.42}, {"member": "F", "note": "In HSE06 these two charges are never the lowest together. In HSE06's charge +1 the passivated vacancy has moved or spread, by the test that the bare one has. Such a charge's energies and levels include that rearrangement. Bare: In HSE06's charge +2 and +1 every held start rebonded, so that the defect left the site at which it was made, or spread into the glass. A level to a charge that stayed includes that rearrangement, which needn't be undone when the carrier returns. Bare: In r²SCAN charge 0 lies 0.98 eV lower, by its relaxation alone, once the defect has moved to a site nearby, which isn't counted here. Bare: In charge −2 the atoms ended in different forms in HSE06 and r²SCAN, so part of their difference is one of structure. With the passivant: In HSE06 these atoms have left their sites in the clean stack, by up to 2.0 Å: in charge +3 and +2, O50; in charge +1, F251 and O50. The energies and levels of such a charge include that rearrangement. With the passivant: In HSE06's charge +3 and +2 the stack has rebonded well beyond the defect, and an atom over 5 Å away has moved by over 1 Å. Its energy and levels include that rearrangement. With the passivant: In HSE06's charge +3 the stack's own anions have bonded to each other (O116–O188), which takes two holes. A level that makes such a bond may be the stack's own, and the search reaches it beside only some defects.", "HSE06": 0.41, "HISS": 0.75, "TASK": 0.02, "r²SCAN": -0.15}, {"member": "H", "note": "In HSE06 these two charges are never the lowest together. In HSE06's charge +3 the passivant has left the vacancy's neighbours, and bonds only to O117. The vacancy has itself moved or spread, so that charge's energies and levels include a rearrangement, which the bare defect's may lack. In HSE06's charge +2 the passivant has left the vacancy's neighbours, and bonds only to O82. The vacancy has itself moved or spread, so that charge's energies and levels include a rearrangement, which the bare defect's may lack. In HSE06's charge +1 the passivated vacancy has moved or spread, by the test that the bare one has. Such a charge's energies and levels include that rearrangement. Bare: In HSE06's charge +2 and +1 every held start rebonded, so that the defect left the site at which it was made, or spread into the glass. A level to a charge that stayed includes that rearrangement, which needn't be undone when the carrier returns. Bare: In r²SCAN charge 0 lies 0.98 eV lower, by its relaxation alone, once the defect has moved to a site nearby, which isn't counted here. Bare: In charge −2 the atoms ended in different forms in HSE06 and r²SCAN, so part of their difference is one of structure. With the passivant: In r²SCAN charge +2 lies 0.47 eV lower, by its relaxation alone, once the defect has moved to a site nearby, which isn't counted here. With the passivant: In HSE06 these atoms have left their sites in the clean stack, by up to 2.9 Å: in charge +3 and +2, O50; in charge +1, H251 and O50. The energies and levels of such a charge include that rearrangement. With the passivant: In HSE06's charge +1 the stack has rebonded well beyond the defect, and an atom over 5 Å away has moved by over 1 Å. Its energy and levels include that rearrangement.", "HSE06": 2.66, "HISS": 3.01, "TASK": 2.37, "r²SCAN": 1.95}, {"member": "N", "note": "In HSE06 these two charges are never the lowest together. In HSE06's charge +4 and +2 the passivated vacancy has moved or spread, by the test that the bare one has. Such a charge's energies and levels include that rearrangement. Bare: In HSE06's charge +2 and +1 every held start rebonded, so that the defect left the site at which it was made, or spread into the glass. A level to a charge that stayed includes that rearrangement, which needn't be undone when the carrier returns. Bare: In r²SCAN charge 0 lies 0.98 eV lower, by its relaxation alone, once the defect has moved to a site nearby, which isn't counted here. Bare: In charge −2 the atoms ended in different forms in HSE06 and r²SCAN, so part of their difference is one of structure. With the passivant: In HSE06's charge +5 every held start rebonded, so that the defect left the site at which it was made, or spread into the glass. A level to a charge that stayed includes that rearrangement, which needn't be undone when the carrier returns. With the passivant: In HSE06 these atoms have left their sites in the clean stack, by up to 3.7 Å: in charge +4, N251, O50, O74 and O245; in charge +3, O74; in charge +2, N251 and O50. The energies and levels of such a charge include that rearrangement. With the passivant: In charge +5 and +4 the atoms ended in different forms in HSE06 and r²SCAN, so part of their difference is one of structure. With the passivant: In HSE06's charge +4 and −1 the stack has rebonded well beyond the defect, and an atom over 5 Å away has moved by over 1 Å. Its energy and levels include that rearrangement. With the passivant: In HSE06 the far atoms' potential fits the model of charge +5 and +4 poorly, so its correction is less sure.", "HSE06": 1.56, "HISS": 2.08, "TASK": 1.16, "r²SCAN": 0.93}], "agreement": {"margin": 0.05, "HISS against HSE06": {"on_each_member's_sign": {"agree": 5, "disagree": 0}, "on_each_pair's_order": {"agree": 10, "disagree": 0}, "mean_difference": 0.458, "mean_absolute_difference_as_percent_of_the_mean_size": 22.9, "mean_absolute_difference_in_changes_between_members_as_percent_of_their_mean_size": 8.8}, "TASK against HSE06": {"on_each_member's_sign": {"agree": 4, "disagree": 0, "too_close_to_tell": 1}, "on_each_pair's_order": {"agree": 10, "disagree": 0}, "mean_difference": -0.566, "mean_absolute_difference_as_percent_of_the_mean_size": 28.3, "mean_absolute_difference_in_changes_between_members_as_percent_of_their_mean_size": 17.5}, "r²SCAN against HSE06": {"on_each_member's_sign": {"agree": 3, "disagree": 1, "too_close_to_tell": 1}, "on_each_pair's_order": {"agree": 10, "disagree": 0}, "mean_difference": -0.772, "mean_absolute_difference_as_percent_of_the_mean_size": 38.6, "mean_absolute_difference_in_changes_between_members_as_percent_of_their_mean_size": 12.6}}}, {"quantity": "the level +2/0 with the passivant, in eV over the valence edge of amorphous ZrO₂", "methods_and_checks": ["Plane-wave PAW DFT, with waves that fade out about a cutoff of 510 eV and end at 561, the one k-point (¼, ¼, ¼) and 0.01 eV of Gaussian smearing. The meta-GGA r²SCAN and the screened hybrid HSE06 each relaxed all the atoms, at a fixed lattice. The learned potential PET-MAD proposed the forms. Each defect is in its lowest held charge, and a group such as OH is whole unless a note says otherwise. A layer's band edges are calculated apart, in the same functional on a k-mesh, and lined up by the potential at its inner atoms. They are the bulk material's, and lack a thin layer's confinement, though a monolayer's are those of the lone sheet. A crystal's have r²SCAN's shift from spin–orbit coupling, which nothing else has, and a glass's lie in the tails of its bands. Against 10 measured activation energies of H₂'s reaction with dangling bonds and of the H's loss, with zero-point terms, HSE06 was 0.35 eV off on average (16% of their size). That missed our marks, but beat predicting no change between like cases. The others' mean misses were: HISS 0.36 eV (17%), r²SCAN 0.39 eV (18%). At the Si and Ge of a channel, its barriers counted from H₂ in the gas were on average 0.33 eV too low (21%), and its energies to free an H atom 0.48 eV too high (18%). Some of the measured barriers count from H₂ dissolved in the oxide, which could move that first error by 0.1 eV (6%) either way. Those are all in Si, SiGe, SiC or SiO₂, and no other material's, passivant's or step's energy was checked. r²SCAN's anharmonic X–H stretches were on average 2.6% from 12 measured ones, some of them on free surfaces. That failed our check, as it did no better between like cases than predicting no change. Against 10 measured levels of dangling bonds at Si and SiC under SiO₂, HSE06 was 0.58 eV off on average (28% of the gap). That failed our check, as it did no better between like cases than predicting no change. On Si its +1/0 levels were on average 0.31 eV too low (28%), and its 0/−1 levels 0.13 eV too high (12%). On SiC those of a C adatom over a second-layer C, which may not be the measured centre, were 2.01 eV too high (62%). Against 46 measured levels of main-group defects in bulk crystals, placed in the middle of such stacks' channels, HSE06 gave a value for 43, and was 0.13 eV off on average (7% of the gap). That missed our marks, but beat predicting no change between like cases. Against 24 measured levels of transition metals placed likewise, HSE06 was 0.18 eV off on average (13% of the gap). That passed our check. Against 9 measured levels in insulators, which are less surely assigned, HSE06 gave a value for 7, and was 0.54 eV off on average (8% of the insulator's calculated gap), mostly too low. That missed our marks, but beat predicting no change between like cases. Against 36 measured valence offsets at insulators, HSE06 was 0.73 eV off on average (36% of their size), mostly too low. That missed our marks, but beat predicting no change between like cases. HSE06's isotropic hyperfine couplings were a median of 22% from 9 measured ones. That missed our marks, but beat predicting no change between like cases."], "members": [{"member": "2 F", "note": "Bare: In HSE06's charge +2 and +1 every held start rebonded, so that the defect left the site at which it was made, or spread into the glass. A level to a charge that stayed includes that rearrangement, which needn't be undone when the carrier returns. Bare: In r²SCAN charge 0 lies 0.98 eV lower, by its relaxation alone, once the defect has moved to a site nearby, which isn't counted here. Bare: In charge −2 the atoms ended in different forms in HSE06 and r²SCAN, so part of their difference is one of structure. With the passivant: In r²SCAN charge +2 lies 0.71 eV lower, by its relaxation alone, once the defect has moved to a site nearby, which isn't counted here. With the passivant: In HSE06 these atoms have left their sites in the clean stack, by up to 2.9 Å: in charge +2 and +1, O179. The energies and levels of such a charge include that rearrangement. With the passivant: In charge +1 the atoms ended in different forms in HSE06 and r²SCAN, so part of their difference is one of structure. With the passivant: In HSE06's charge +2 the stack's own anions have bonded to each other (O179–O226), which takes two holes. A level that makes such a bond may be the stack's own, and the search reaches it beside only some defects.", "HSE06": 0.89, "HISS": 1.28, "TASK": 0.0, "r²SCAN": 0.08}, {"member": "2 H", "note": "In HSE06's charge +4 the passivant has left the vacancy's neighbours, and bonds only to O116 and O243. The vacancy has itself moved or spread, so that charge's energies and levels include a rearrangement, which the bare defect's may lack. In HSE06's charge +3 the passivant has left the vacancy's neighbours, and bonds only to O116 and O243. The vacancy has itself moved or spread, so that charge's energies and levels include a rearrangement, which the bare defect's may lack. Bare: In HSE06's charge +2 and +1 every held start rebonded, so that the defect left the site at which it was made, or spread into the glass. A level to a charge that stayed includes that rearrangement, which needn't be undone when the carrier returns. Bare: In r²SCAN charge 0 lies 0.98 eV lower, by its relaxation alone, once the defect has moved to a site nearby, which isn't counted here. Bare: In charge −2 the atoms ended in different forms in HSE06 and r²SCAN, so part of their difference is one of structure. With the passivant: In HSE06's charge +4 and +3 every held start rebonded, so that the defect left the site at which it was made, or spread into the glass. A level to a charge that stayed includes that rearrangement, which needn't be undone when the carrier returns. With the passivant: In r²SCAN charge +2 lies 0.75 eV lower, by its relaxation alone, once the defect has moved to a site nearby, which isn't counted here.", "HSE06": 3.54, "HISS": 4.12, "TASK": 2.76, "r²SCAN": 2.66}], "agreement": {"margin": 0.05, "HISS against HSE06": {"on_each_member's_sign": {"agree": 2, "disagree": 0}, "on_each_pair's_order": {"agree": 1, "disagree": 0}, "mean_difference": 0.485, "mean_absolute_difference_as_percent_of_the_mean_size": 21.9, "mean_absolute_difference_in_changes_between_members_as_percent_of_their_mean_size": 7.2}, "TASK against HSE06": {"on_each_member's_sign": {"agree": 1, "disagree": 0, "too_close_to_tell": 1}, "on_each_pair's_order": {"agree": 1, "disagree": 0}, "mean_difference": -0.835, "mean_absolute_difference_as_percent_of_the_mean_size": 37.7, "mean_absolute_difference_in_changes_between_members_as_percent_of_their_mean_size": 4.2}, "r²SCAN against HSE06": {"on_each_member's_sign": {"agree": 2, "disagree": 0}, "on_each_pair's_order": {"agree": 1, "disagree": 0}, "mean_difference": -0.845, "mean_absolute_difference_as_percent_of_the_mean_size": 38.1, "mean_absolute_difference_in_changes_between_members_as_percent_of_their_mean_size": 2.6}}}, {"quantity": "the level +1/0 with the passivant, in eV over the valence edge of amorphous ZrO₂", "methods_and_checks": ["Plane-wave PAW DFT, with waves that fade out about a cutoff of 510 eV and end at 561, the one k-point (¼, ¼, ¼) and 0.01 eV of Gaussian smearing. The meta-GGA r²SCAN and the screened hybrid HSE06 each relaxed all the atoms, at a fixed lattice. The learned potential PET-MAD proposed the forms. Each defect is in its lowest held charge, and a group such as OH is whole unless a note says otherwise. A layer's band edges are calculated apart, in the same functional on a k-mesh, and lined up by the potential at its inner atoms. They are the bulk material's, and lack a thin layer's confinement, though a monolayer's are those of the lone sheet. A crystal's have r²SCAN's shift from spin–orbit coupling, which nothing else has, and a glass's lie in the tails of its bands. Against 10 measured activation energies of H₂'s reaction with dangling bonds and of the H's loss, with zero-point terms, HSE06 was 0.35 eV off on average (16% of their size). That missed our marks, but beat predicting no change between like cases. The others' mean misses were: HISS 0.36 eV (17%), r²SCAN 0.39 eV (18%). At the Si and Ge of a channel, its barriers counted from H₂ in the gas were on average 0.33 eV too low (21%), and its energies to free an H atom 0.48 eV too high (18%). Some of the measured barriers count from H₂ dissolved in the oxide, which could move that first error by 0.1 eV (6%) either way. Those are all in Si, SiGe, SiC or SiO₂, and no other material's, passivant's or step's energy was checked. r²SCAN's anharmonic X–H stretches were on average 2.6% from 12 measured ones, some of them on free surfaces. That failed our check, as it did no better between like cases than predicting no change. Against 10 measured levels of dangling bonds at Si and SiC under SiO₂, HSE06 was 0.58 eV off on average (28% of the gap). That failed our check, as it did no better between like cases than predicting no change. On Si its +1/0 levels were on average 0.31 eV too low (28%), and its 0/−1 levels 0.13 eV too high (12%). On SiC those of a C adatom over a second-layer C, which may not be the measured centre, were 2.01 eV too high (62%). Against 46 measured levels of main-group defects in bulk crystals, placed in the middle of such stacks' channels, HSE06 gave a value for 43, and was 0.13 eV off on average (7% of the gap). That missed our marks, but beat predicting no change between like cases. Against 24 measured levels of transition metals placed likewise, HSE06 was 0.18 eV off on average (13% of the gap). That passed our check. Against 9 measured levels in insulators, which are less surely assigned, HSE06 gave a value for 7, and was 0.54 eV off on average (8% of the insulator's calculated gap), mostly too low. That missed our marks, but beat predicting no change between like cases. Against 36 measured valence offsets at insulators, HSE06 was 0.73 eV off on average (36% of their size), mostly too low. That missed our marks, but beat predicting no change between like cases. HSE06's isotropic hyperfine couplings were a median of 22% from 9 measured ones. That missed our marks, but beat predicting no change between like cases."], "members": [{"member": "2 F", "note": "In HSE06 these two charges are never the lowest together. Bare: In HSE06's charge +2 and +1 every held start rebonded, so that the defect left the site at which it was made, or spread into the glass. A level to a charge that stayed includes that rearrangement, which needn't be undone when the carrier returns. Bare: In r²SCAN charge 0 lies 0.98 eV lower, by its relaxation alone, once the defect has moved to a site nearby, which isn't counted here. Bare: In charge −2 the atoms ended in different forms in HSE06 and r²SCAN, so part of their difference is one of structure. With the passivant: In r²SCAN charge +2 lies 0.71 eV lower, by its relaxation alone, once the defect has moved to a site nearby, which isn't counted here. With the passivant: In HSE06 these atoms have left their sites in the clean stack, by up to 2.9 Å: in charge +2 and +1, O179. The energies and levels of such a charge include that rearrangement. With the passivant: In charge +1 the atoms ended in different forms in HSE06 and r²SCAN, so part of their difference is one of structure. With the passivant: In HSE06's charge +2 the stack's own anions have bonded to each other (O179–O226), which takes two holes. A level that makes such a bond may be the stack's own, and the search reaches it beside only some defects.", "HSE06": 0.8, "HISS": 1.17, "TASK": -0.08, "r²SCAN": 0.17}, {"member": "2 H", "note": "In HSE06 these two charges are never the lowest together. In HSE06's charge +4 the passivant has left the vacancy's neighbours, and bonds only to O116 and O243. The vacancy has itself moved or spread, so that charge's energies and levels include a rearrangement, which the bare defect's may lack. In HSE06's charge +3 the passivant has left the vacancy's neighbours, and bonds only to O116 and O243. The vacancy has itself moved or spread, so that charge's energies and levels include a rearrangement, which the bare defect's may lack. Bare: In HSE06's charge +2 and +1 every held start rebonded, so that the defect left the site at which it was made, or spread into the glass. A level to a charge that stayed includes that rearrangement, which needn't be undone when the carrier returns. Bare: In r²SCAN charge 0 lies 0.98 eV lower, by its relaxation alone, once the defect has moved to a site nearby, which isn't counted here. Bare: In charge −2 the atoms ended in different forms in HSE06 and r²SCAN, so part of their difference is one of structure. With the passivant: In HSE06's charge +4 and +3 every held start rebonded, so that the defect left the site at which it was made, or spread into the glass. A level to a charge that stayed includes that rearrangement, which needn't be undone when the carrier returns. With the passivant: In r²SCAN charge +2 lies 0.75 eV lower, by its relaxation alone, once the defect has moved to a site nearby, which isn't counted here.", "HSE06": 2.7, "HISS": 3.18, "TASK": 1.98, "r²SCAN": 1.9}, {"member": "F", "note": "In HSE06 these two charges are never the lowest together. In HSE06's charge +1 the passivated vacancy has moved or spread, by the test that the bare one has. Such a charge's energies and levels include that rearrangement. Bare: In HSE06's charge +2 and +1 every held start rebonded, so that the defect left the site at which it was made, or spread into the glass. A level to a charge that stayed includes that rearrangement, which needn't be undone when the carrier returns. Bare: In r²SCAN charge 0 lies 0.98 eV lower, by its relaxation alone, once the defect has moved to a site nearby, which isn't counted here. Bare: In charge −2 the atoms ended in different forms in HSE06 and r²SCAN, so part of their difference is one of structure. With the passivant: In HSE06 these atoms have left their sites in the clean stack, by up to 2.0 Å: in charge +3 and +2, O50; in charge +1, F251 and O50. The energies and levels of such a charge include that rearrangement. With the passivant: In HSE06's charge +3 and +2 the stack has rebonded well beyond the defect, and an atom over 5 Å away has moved by over 1 Å. Its energy and levels include that rearrangement. With the passivant: In HSE06's charge +3 the stack's own anions have bonded to each other (O116–O188), which takes two holes. A level that makes such a bond may be the stack's own, and the search reaches it beside only some defects.", "HSE06": 4.61, "HISS": 5.24, "TASK": 4.2, "r²SCAN": 3.81}, {"member": "H", "note": "In HSE06's charge +3 the passivant has left the vacancy's neighbours, and bonds only to O117. The vacancy has itself moved or spread, so that charge's energies and levels include a rearrangement, which the bare defect's may lack. In HSE06's charge +2 the passivant has left the vacancy's neighbours, and bonds only to O82. The vacancy has itself moved or spread, so that charge's energies and levels include a rearrangement, which the bare defect's may lack. In HSE06's charge +1 the passivated vacancy has moved or spread, by the test that the bare one has. Such a charge's energies and levels include that rearrangement. Bare: In HSE06's charge +2 and +1 every held start rebonded, so that the defect left the site at which it was made, or spread into the glass. A level to a charge that stayed includes that rearrangement, which needn't be undone when the carrier returns. Bare: In r²SCAN charge 0 lies 0.98 eV lower, by its relaxation alone, once the defect has moved to a site nearby, which isn't counted here. Bare: In charge −2 the atoms ended in different forms in HSE06 and r²SCAN, so part of their difference is one of structure. With the passivant: In r²SCAN charge +2 lies 0.47 eV lower, by its relaxation alone, once the defect has moved to a site nearby, which isn't counted here. With the passivant: In HSE06 these atoms have left their sites in the clean stack, by up to 2.9 Å: in charge +3 and +2, O50; in charge +1, H251 and O50. The energies and levels of such a charge include that rearrangement. With the passivant: In HSE06's charge +1 the stack has rebonded well beyond the defect, and an atom over 5 Å away has moved by over 1 Å. Its energy and levels include that rearrangement.", "HSE06": 4.22, "HISS": 4.92, "TASK": 3.63, "r²SCAN": 3.48}, {"member": "N", "note": "In HSE06 these two charges are never the lowest together. In HSE06's charge +4 and +2 the passivated vacancy has moved or spread, by the test that the bare one has. Such a charge's energies and levels include that rearrangement. Bare: In HSE06's charge +2 and +1 every held start rebonded, so that the defect left the site at which it was made, or spread into the glass. A level to a charge that stayed includes that rearrangement, which needn't be undone when the carrier returns. Bare: In r²SCAN charge 0 lies 0.98 eV lower, by its relaxation alone, once the defect has moved to a site nearby, which isn't counted here. Bare: In charge −2 the atoms ended in different forms in HSE06 and r²SCAN, so part of their difference is one of structure. With the passivant: In HSE06's charge +5 every held start rebonded, so that the defect left the site at which it was made, or spread into the glass. A level to a charge that stayed includes that rearrangement, which needn't be undone when the carrier returns. With the passivant: In HSE06 these atoms have left their sites in the clean stack, by up to 3.7 Å: in charge +4, N251, O50, O74 and O245; in charge +3, O74; in charge +2, N251 and O50. The energies and levels of such a charge include that rearrangement. With the passivant: In charge +5 and +4 the atoms ended in different forms in HSE06 and r²SCAN, so part of their difference is one of structure. With the passivant: In HSE06's charge +4 and −1 the stack has rebonded well beyond the defect, and an atom over 5 Å away has moved by over 1 Å. Its energy and levels include that rearrangement. With the passivant: In HSE06 the far atoms' potential fits the model of charge +5 and +4 poorly, so its correction is less sure.", "HSE06": 2.9, "HISS": 3.35, "TASK": 1.94, "r²SCAN": 1.93}], "agreement": {"margin": 0.05, "HISS against HSE06": {"on_each_member's_sign": {"agree": 5, "disagree": 0}, "on_each_pair's_order": {"agree": 10, "disagree": 0}, "mean_difference": 0.526, "mean_absolute_difference_as_percent_of_the_mean_size": 17.3, "mean_absolute_difference_in_changes_between_members_as_percent_of_their_mean_size": 9.2}, "TASK against HSE06": {"on_each_member's_sign": {"agree": 4, "disagree": 1}, "on_each_pair's_order": {"agree": 9, "disagree": 0, "too_close_to_tell": 1}, "mean_difference": -0.712, "mean_absolute_difference_as_percent_of_the_mean_size": 23.4, "mean_absolute_difference_in_changes_between_members_as_percent_of_their_mean_size": 15.2}, "r²SCAN against HSE06": {"on_each_member's_sign": {"agree": 5, "disagree": 0}, "on_each_pair's_order": {"agree": 9, "disagree": 0, "too_close_to_tell": 1}, "mean_difference": -0.788, "mean_absolute_difference_as_percent_of_the_mean_size": 25.9, "mean_absolute_difference_in_changes_between_members_as_percent_of_their_mean_size": 8.1}}}, {"quantity": "the level +4/+3 with the passivant, in eV over the valence edge of amorphous ZrO₂", "methods_and_checks": ["Plane-wave PAW DFT, with waves that fade out about a cutoff of 510 eV and end at 561, the one k-point (¼, ¼, ¼) and 0.01 eV of Gaussian smearing. The meta-GGA r²SCAN and the screened hybrid HSE06 each relaxed all the atoms, at a fixed lattice. The learned potential PET-MAD proposed the forms. Each defect is in its lowest held charge, and a group such as OH is whole unless a note says otherwise. A layer's band edges are calculated apart, in the same functional on a k-mesh, and lined up by the potential at its inner atoms. They are the bulk material's, and lack a thin layer's confinement, though a monolayer's are those of the lone sheet. A crystal's have r²SCAN's shift from spin–orbit coupling, which nothing else has, and a glass's lie in the tails of its bands. Against 10 measured activation energies of H₂'s reaction with dangling bonds and of the H's loss, with zero-point terms, HSE06 was 0.35 eV off on average (16% of their size). That missed our marks, but beat predicting no change between like cases. The others' mean misses were: HISS 0.36 eV (17%), r²SCAN 0.39 eV (18%). At the Si and Ge of a channel, its barriers counted from H₂ in the gas were on average 0.33 eV too low (21%), and its energies to free an H atom 0.48 eV too high (18%). Some of the measured barriers count from H₂ dissolved in the oxide, which could move that first error by 0.1 eV (6%) either way. Those are all in Si, SiGe, SiC or SiO₂, and no other material's, passivant's or step's energy was checked. r²SCAN's anharmonic X–H stretches were on average 2.6% from 12 measured ones, some of them on free surfaces. That failed our check, as it did no better between like cases than predicting no change. Against 10 measured levels of dangling bonds at Si and SiC under SiO₂, HSE06 was 0.58 eV off on average (28% of the gap). That failed our check, as it did no better between like cases than predicting no change. On Si its +1/0 levels were on average 0.31 eV too low (28%), and its 0/−1 levels 0.13 eV too high (12%). On SiC those of a C adatom over a second-layer C, which may not be the measured centre, were 2.01 eV too high (62%). Against 46 measured levels of main-group defects in bulk crystals, placed in the middle of such stacks' channels, HSE06 gave a value for 43, and was 0.13 eV off on average (7% of the gap). That missed our marks, but beat predicting no change between like cases. Against 24 measured levels of transition metals placed likewise, HSE06 was 0.18 eV off on average (13% of the gap). That passed our check. Against 9 measured levels in insulators, which are less surely assigned, HSE06 gave a value for 7, and was 0.54 eV off on average (8% of the insulator's calculated gap), mostly too low. That missed our marks, but beat predicting no change between like cases. Against 36 measured valence offsets at insulators, HSE06 was 0.73 eV off on average (36% of their size), mostly too low. That missed our marks, but beat predicting no change between like cases. HSE06's isotropic hyperfine couplings were a median of 22% from 9 measured ones. That missed our marks, but beat predicting no change between like cases."], "members": [{"member": "2 H", "note": "In HSE06 these two charges are never the lowest together. In HSE06's charge +4 the passivant has left the vacancy's neighbours, and bonds only to O116 and O243. The vacancy has itself moved or spread, so that charge's energies and levels include a rearrangement, which the bare defect's may lack. In HSE06's charge +3 the passivant has left the vacancy's neighbours, and bonds only to O116 and O243. The vacancy has itself moved or spread, so that charge's energies and levels include a rearrangement, which the bare defect's may lack. Bare: In HSE06's charge +2 and +1 every held start rebonded, so that the defect left the site at which it was made, or spread into the glass. A level to a charge that stayed includes that rearrangement, which needn't be undone when the carrier returns. Bare: In r²SCAN charge 0 lies 0.98 eV lower, by its relaxation alone, once the defect has moved to a site nearby, which isn't counted here. Bare: In charge −2 the atoms ended in different forms in HSE06 and r²SCAN, so part of their difference is one of structure. With the passivant: In HSE06's charge +4 and +3 every held start rebonded, so that the defect left the site at which it was made, or spread into the glass. A level to a charge that stayed includes that rearrangement, which needn't be undone when the carrier returns. With the passivant: In r²SCAN charge +2 lies 0.75 eV lower, by its relaxation alone, once the defect has moved to a site nearby, which isn't counted here.", "HSE06": 4.0, "HISS": 4.59, "TASK": 3.59, "r²SCAN": 3.2}, {"member": "N", "note": "In HSE06 these two charges are never the lowest together. In HSE06's charge +4 and +2 the passivated vacancy has moved or spread, by the test that the bare one has. Such a charge's energies and levels include that rearrangement. Bare: In HSE06's charge +2 and +1 every held start rebonded, so that the defect left the site at which it was made, or spread into the glass. A level to a charge that stayed includes that rearrangement, which needn't be undone when the carrier returns. Bare: In r²SCAN charge 0 lies 0.98 eV lower, by its relaxation alone, once the defect has moved to a site nearby, which isn't counted here. Bare: In charge −2 the atoms ended in different forms in HSE06 and r²SCAN, so part of their difference is one of structure. With the passivant: In HSE06's charge +5 every held start rebonded, so that the defect left the site at which it was made, or spread into the glass. A level to a charge that stayed includes that rearrangement, which needn't be undone when the carrier returns. With the passivant: In HSE06 these atoms have left their sites in the clean stack, by up to 3.7 Å: in charge +4, N251, O50, O74 and O245; in charge +3, O74; in charge +2, N251 and O50. The energies and levels of such a charge include that rearrangement. With the passivant: In charge +5 and +4 the atoms ended in different forms in HSE06 and r²SCAN, so part of their difference is one of structure. With the passivant: In HSE06's charge +4 and −1 the stack has rebonded well beyond the defect, and an atom over 5 Å away has moved by over 1 Å. Its energy and levels include that rearrangement. With the passivant: In HSE06 the far atoms' potential fits the model of charge +5 and +4 poorly, so its correction is less sure.", "HSE06": 2.11, "HISS": 2.65, "TASK": 1.42, "r²SCAN": 0.95}], "agreement": {"margin": 0.05, "HISS against HSE06": {"on_each_member's_sign": {"agree": 2, "disagree": 0}, "on_each_pair's_order": {"agree": 1, "disagree": 0}, "mean_difference": 0.565, "mean_absolute_difference_as_percent_of_the_mean_size": 18.5, "mean_absolute_difference_in_changes_between_members_as_percent_of_their_mean_size": 2.6}, "TASK against HSE06": {"on_each_member's_sign": {"agree": 2, "disagree": 0}, "on_each_pair's_order": {"agree": 1, "disagree": 0}, "mean_difference": -0.55, "mean_absolute_difference_as_percent_of_the_mean_size": 18.0, "mean_absolute_difference_in_changes_between_members_as_percent_of_their_mean_size": 14.8}, "r²SCAN against HSE06": {"on_each_member's_sign": {"agree": 2, "disagree": 0}, "on_each_pair's_order": {"agree": 1, "disagree": 0}, "mean_difference": -0.98, "mean_absolute_difference_as_percent_of_the_mean_size": 32.1, "mean_absolute_difference_in_changes_between_members_as_percent_of_their_mean_size": 19.0}}}, {"quantity": "the level +3/+2 with the passivant, in eV over the valence edge of amorphous ZrO₂", "methods_and_checks": ["Plane-wave PAW DFT, with waves that fade out about a cutoff of 510 eV and end at 561, the one k-point (¼, ¼, ¼) and 0.01 eV of Gaussian smearing. The meta-GGA r²SCAN and the screened hybrid HSE06 each relaxed all the atoms, at a fixed lattice. The learned potential PET-MAD proposed the forms. Each defect is in its lowest held charge, and a group such as OH is whole unless a note says otherwise. A layer's band edges are calculated apart, in the same functional on a k-mesh, and lined up by the potential at its inner atoms. They are the bulk material's, and lack a thin layer's confinement, though a monolayer's are those of the lone sheet. A crystal's have r²SCAN's shift from spin–orbit coupling, which nothing else has, and a glass's lie in the tails of its bands. Against 10 measured activation energies of H₂'s reaction with dangling bonds and of the H's loss, with zero-point terms, HSE06 was 0.35 eV off on average (16% of their size). That missed our marks, but beat predicting no change between like cases. The others' mean misses were: HISS 0.36 eV (17%), r²SCAN 0.39 eV (18%). At the Si and Ge of a channel, its barriers counted from H₂ in the gas were on average 0.33 eV too low (21%), and its energies to free an H atom 0.48 eV too high (18%). Some of the measured barriers count from H₂ dissolved in the oxide, which could move that first error by 0.1 eV (6%) either way. Those are all in Si, SiGe, SiC or SiO₂, and no other material's, passivant's or step's energy was checked. r²SCAN's anharmonic X–H stretches were on average 2.6% from 12 measured ones, some of them on free surfaces. That failed our check, as it did no better between like cases than predicting no change. Against 10 measured levels of dangling bonds at Si and SiC under SiO₂, HSE06 was 0.58 eV off on average (28% of the gap). That failed our check, as it did no better between like cases than predicting no change. On Si its +1/0 levels were on average 0.31 eV too low (28%), and its 0/−1 levels 0.13 eV too high (12%). On SiC those of a C adatom over a second-layer C, which may not be the measured centre, were 2.01 eV too high (62%). Against 46 measured levels of main-group defects in bulk crystals, placed in the middle of such stacks' channels, HSE06 gave a value for 43, and was 0.13 eV off on average (7% of the gap). That missed our marks, but beat predicting no change between like cases. Against 24 measured levels of transition metals placed likewise, HSE06 was 0.18 eV off on average (13% of the gap). That passed our check. Against 9 measured levels in insulators, which are less surely assigned, HSE06 gave a value for 7, and was 0.54 eV off on average (8% of the insulator's calculated gap), mostly too low. That missed our marks, but beat predicting no change between like cases. Against 36 measured valence offsets at insulators, HSE06 was 0.73 eV off on average (36% of their size), mostly too low. That missed our marks, but beat predicting no change between like cases. HSE06's isotropic hyperfine couplings were a median of 22% from 9 measured ones. That missed our marks, but beat predicting no change between like cases."], "members": [{"member": "2 H", "note": "In HSE06 these two charges are never the lowest together. In HSE06's charge +4 the passivant has left the vacancy's neighbours, and bonds only to O116 and O243. The vacancy has itself moved or spread, so that charge's energies and levels include a rearrangement, which the bare defect's may lack. In HSE06's charge +3 the passivant has left the vacancy's neighbours, and bonds only to O116 and O243. The vacancy has itself moved or spread, so that charge's energies and levels include a rearrangement, which the bare defect's may lack. Bare: In HSE06's charge +2 and +1 every held start rebonded, so that the defect left the site at which it was made, or spread into the glass. A level to a charge that stayed includes that rearrangement, which needn't be undone when the carrier returns. Bare: In r²SCAN charge 0 lies 0.98 eV lower, by its relaxation alone, once the defect has moved to a site nearby, which isn't counted here. Bare: In charge −2 the atoms ended in different forms in HSE06 and r²SCAN, so part of their difference is one of structure. With the passivant: In HSE06's charge +4 and +3 every held start rebonded, so that the defect left the site at which it was made, or spread into the glass. A level to a charge that stayed includes that rearrangement, which needn't be undone when the carrier returns. With the passivant: In r²SCAN charge +2 lies 0.75 eV lower, by its relaxation alone, once the defect has moved to a site nearby, which isn't counted here.", "HSE06": 2.82, "HISS": 3.28, "TASK": 2.42, "r²SCAN": 2.15}, {"member": "F", "note": "In HSE06 these two charges are never the lowest together. In HSE06's charge +1 the passivated vacancy has moved or spread, by the test that the bare one has. Such a charge's energies and levels include that rearrangement. Bare: In HSE06's charge +2 and +1 every held start rebonded, so that the defect left the site at which it was made, or spread into the glass. A level to a charge that stayed includes that rearrangement, which needn't be undone when the carrier returns. Bare: In r²SCAN charge 0 lies 0.98 eV lower, by its relaxation alone, once the defect has moved to a site nearby, which isn't counted here. Bare: In charge −2 the atoms ended in different forms in HSE06 and r²SCAN, so part of their difference is one of structure. With the passivant: In HSE06 these atoms have left their sites in the clean stack, by up to 2.0 Å: in charge +3 and +2, O50; in charge +1, F251 and O50. The energies and levels of such a charge include that rearrangement. With the passivant: In HSE06's charge +3 and +2 the stack has rebonded well beyond the defect, and an atom over 5 Å away has moved by over 1 Å. Its energy and levels include that rearrangement. With the passivant: In HSE06's charge +3 the stack's own anions have bonded to each other (O116–O188), which takes two holes. A level that makes such a bond may be the stack's own, and the search reaches it beside only some defects."}, {"member": "H", "note": "In HSE06 these two charges are never the lowest together. In HSE06's charge +3 the passivant has left the vacancy's neighbours, and bonds only to O117. The vacancy has itself moved or spread, so that charge's energies and levels include a rearrangement, which the bare defect's may lack. In HSE06's charge +2 the passivant has left the vacancy's neighbours, and bonds only to O82. The vacancy has itself moved or spread, so that charge's energies and levels include a rearrangement, which the bare defect's may lack. In HSE06's charge +1 the passivated vacancy has moved or spread, by the test that the bare one has. Such a charge's energies and levels include that rearrangement. Bare: In HSE06's charge +2 and +1 every held start rebonded, so that the defect left the site at which it was made, or spread into the glass. A level to a charge that stayed includes that rearrangement, which needn't be undone when the carrier returns. Bare: In r²SCAN charge 0 lies 0.98 eV lower, by its relaxation alone, once the defect has moved to a site nearby, which isn't counted here. Bare: In charge −2 the atoms ended in different forms in HSE06 and r²SCAN, so part of their difference is one of structure. With the passivant: In r²SCAN charge +2 lies 0.47 eV lower, by its relaxation alone, once the defect has moved to a site nearby, which isn't counted here. With the passivant: In HSE06 these atoms have left their sites in the clean stack, by up to 2.9 Å: in charge +3 and +2, O50; in charge +1, H251 and O50. The energies and levels of such a charge include that rearrangement. With the passivant: In HSE06's charge +1 the stack has rebonded well beyond the defect, and an atom over 5 Å away has moved by over 1 Å. Its energy and levels include that rearrangement.", "HSE06": 4.74, "HISS": 5.5, "TASK": 4.18, "r²SCAN": 3.9}, {"member": "N", "note": "In HSE06 these two charges are never the lowest together. In HSE06's charge +4 and +2 the passivated vacancy has moved or spread, by the test that the bare one has. Such a charge's energies and levels include that rearrangement. Bare: In HSE06's charge +2 and +1 every held start rebonded, so that the defect left the site at which it was made, or spread into the glass. A level to a charge that stayed includes that rearrangement, which needn't be undone when the carrier returns. Bare: In r²SCAN charge 0 lies 0.98 eV lower, by its relaxation alone, once the defect has moved to a site nearby, which isn't counted here. Bare: In charge −2 the atoms ended in different forms in HSE06 and r²SCAN, so part of their difference is one of structure. With the passivant: In HSE06's charge +5 every held start rebonded, so that the defect left the site at which it was made, or spread into the glass. A level to a charge that stayed includes that rearrangement, which needn't be undone when the carrier returns. With the passivant: In HSE06 these atoms have left their sites in the clean stack, by up to 3.7 Å: in charge +4, N251, O50, O74 and O245; in charge +3, O74; in charge +2, N251 and O50. The energies and levels of such a charge include that rearrangement. With the passivant: In charge +5 and +4 the atoms ended in different forms in HSE06 and r²SCAN, so part of their difference is one of structure. With the passivant: In HSE06's charge +4 and −1 the stack has rebonded well beyond the defect, and an atom over 5 Å away has moved by over 1 Å. Its energy and levels include that rearrangement. With the passivant: In HSE06 the far atoms' potential fits the model of charge +5 and +4 poorly, so its correction is less sure.", "HSE06": 1.84, "HISS": 2.32, "TASK": 0.64, "r²SCAN": 0.81}]}, {"quantity": "the level +3/+1 with the passivant, in eV over the valence edge of amorphous ZrO₂", "methods_and_checks": ["Plane-wave PAW DFT, with waves that fade out about a cutoff of 510 eV and end at 561, the one k-point (¼, ¼, ¼) and 0.01 eV of Gaussian smearing. The meta-GGA r²SCAN and the screened hybrid HSE06 each relaxed all the atoms, at a fixed lattice. The learned potential PET-MAD proposed the forms. Each defect is in its lowest held charge, and a group such as OH is whole unless a note says otherwise. A layer's band edges are calculated apart, in the same functional on a k-mesh, and lined up by the potential at its inner atoms. They are the bulk material's, and lack a thin layer's confinement, though a monolayer's are those of the lone sheet. A crystal's have r²SCAN's shift from spin–orbit coupling, which nothing else has, and a glass's lie in the tails of its bands. Against 10 measured activation energies of H₂'s reaction with dangling bonds and of the H's loss, with zero-point terms, HSE06 was 0.35 eV off on average (16% of their size). That missed our marks, but beat predicting no change between like cases. The others' mean misses were: HISS 0.36 eV (17%), r²SCAN 0.39 eV (18%). At the Si and Ge of a channel, its barriers counted from H₂ in the gas were on average 0.33 eV too low (21%), and its energies to free an H atom 0.48 eV too high (18%). Some of the measured barriers count from H₂ dissolved in the oxide, which could move that first error by 0.1 eV (6%) either way. Those are all in Si, SiGe, SiC or SiO₂, and no other material's, passivant's or step's energy was checked. r²SCAN's anharmonic X–H stretches were on average 2.6% from 12 measured ones, some of them on free surfaces. That failed our check, as it did no better between like cases than predicting no change. Against 10 measured levels of dangling bonds at Si and SiC under SiO₂, HSE06 was 0.58 eV off on average (28% of the gap). That failed our check, as it did no better between like cases than predicting no change. On Si its +1/0 levels were on average 0.31 eV too low (28%), and its 0/−1 levels 0.13 eV too high (12%). On SiC those of a C adatom over a second-layer C, which may not be the measured centre, were 2.01 eV too high (62%). Against 46 measured levels of main-group defects in bulk crystals, placed in the middle of such stacks' channels, HSE06 gave a value for 43, and was 0.13 eV off on average (7% of the gap). That missed our marks, but beat predicting no change between like cases. Against 24 measured levels of transition metals placed likewise, HSE06 was 0.18 eV off on average (13% of the gap). That passed our check. Against 9 measured levels in insulators, which are less surely assigned, HSE06 gave a value for 7, and was 0.54 eV off on average (8% of the insulator's calculated gap), mostly too low. That missed our marks, but beat predicting no change between like cases. Against 36 measured valence offsets at insulators, HSE06 was 0.73 eV off on average (36% of their size), mostly too low. That missed our marks, but beat predicting no change between like cases. HSE06's isotropic hyperfine couplings were a median of 22% from 9 measured ones. That missed our marks, but beat predicting no change between like cases."], "members": [{"member": "F", "note": "In HSE06's charge +1 the passivated vacancy has moved or spread, by the test that the bare one has. Such a charge's energies and levels include that rearrangement. Bare: In HSE06's charge +2 and +1 every held start rebonded, so that the defect left the site at which it was made, or spread into the glass. A level to a charge that stayed includes that rearrangement, which needn't be undone when the carrier returns. Bare: In r²SCAN charge 0 lies 0.98 eV lower, by its relaxation alone, once the defect has moved to a site nearby, which isn't counted here. Bare: In charge −2 the atoms ended in different forms in HSE06 and r²SCAN, so part of their difference is one of structure. With the passivant: In HSE06 these atoms have left their sites in the clean stack, by up to 2.0 Å: in charge +3 and +2, O50; in charge +1, F251 and O50. The energies and levels of such a charge include that rearrangement. With the passivant: In HSE06's charge +3 and +2 the stack has rebonded well beyond the defect, and an atom over 5 Å away has moved by over 1 Å. Its energy and levels include that rearrangement. With the passivant: In HSE06's charge +3 the stack's own anions have bonded to each other (O116–O188), which takes two holes. A level that makes such a bond may be the stack's own, and the search reaches it beside only some defects.", "HSE06": 0.62, "HISS": 1.07, "TASK": -0.23}, {"member": "H", "note": "In HSE06's charge +3 the passivant has left the vacancy's neighbours, and bonds only to O117. The vacancy has itself moved or spread, so that charge's energies and levels include a rearrangement, which the bare defect's may lack. In HSE06's charge +2 the passivant has left the vacancy's neighbours, and bonds only to O82. The vacancy has itself moved or spread, so that charge's energies and levels include a rearrangement, which the bare defect's may lack. In HSE06's charge +1 the passivated vacancy has moved or spread, by the test that the bare one has. Such a charge's energies and levels include that rearrangement. Bare: In HSE06's charge +2 and +1 every held start rebonded, so that the defect left the site at which it was made, or spread into the glass. A level to a charge that stayed includes that rearrangement, which needn't be undone when the carrier returns. Bare: In r²SCAN charge 0 lies 0.98 eV lower, by its relaxation alone, once the defect has moved to a site nearby, which isn't counted here. Bare: In charge −2 the atoms ended in different forms in HSE06 and r²SCAN, so part of their difference is one of structure. With the passivant: In r²SCAN charge +2 lies 0.47 eV lower, by its relaxation alone, once the defect has moved to a site nearby, which isn't counted here. With the passivant: In HSE06 these atoms have left their sites in the clean stack, by up to 2.9 Å: in charge +3 and +2, O50; in charge +1, H251 and O50. The energies and levels of such a charge include that rearrangement. With the passivant: In HSE06's charge +1 the stack has rebonded well beyond the defect, and an atom over 5 Å away has moved by over 1 Å. Its energy and levels include that rearrangement.", "HSE06": 3.7, "HISS": 4.26, "TASK": 3.28, "r²SCAN": 2.92}], "agreement": {"margin": 0.05, "HISS against HSE06": {"on_each_member's_sign": {"agree": 2, "disagree": 0}, "on_each_pair's_order": {"agree": 1, "disagree": 0}, "mean_difference": 0.505, "mean_absolute_difference_as_percent_of_the_mean_size": 23.4, "mean_absolute_difference_in_changes_between_members_as_percent_of_their_mean_size": 3.6}, "TASK against HSE06": {"on_each_member's_sign": {"agree": 1, "disagree": 1}, "on_each_pair's_order": {"agree": 1, "disagree": 0}, "mean_difference": -0.635, "mean_absolute_difference_as_percent_of_the_mean_size": 29.4, "mean_absolute_difference_in_changes_between_members_as_percent_of_their_mean_size": 14.0}}}, {"quantity": "the level +1/−1 with the passivant, in eV over the valence edge of amorphous ZrO₂", "methods_and_checks": ["Plane-wave PAW DFT, with waves that fade out about a cutoff of 510 eV and end at 561, the one k-point (¼, ¼, ¼) and 0.01 eV of Gaussian smearing. The meta-GGA r²SCAN and the screened hybrid HSE06 each relaxed all the atoms, at a fixed lattice. The learned potential PET-MAD proposed the forms. Each defect is in its lowest held charge, and a group such as OH is whole unless a note says otherwise. A layer's band edges are calculated apart, in the same functional on a k-mesh, and lined up by the potential at its inner atoms. They are the bulk material's, and lack a thin layer's confinement, though a monolayer's are those of the lone sheet. A crystal's have r²SCAN's shift from spin–orbit coupling, which nothing else has, and a glass's lie in the tails of its bands. Against 10 measured activation energies of H₂'s reaction with dangling bonds and of the H's loss, with zero-point terms, HSE06 was 0.35 eV off on average (16% of their size). That missed our marks, but beat predicting no change between like cases. The others' mean misses were: HISS 0.36 eV (17%), r²SCAN 0.39 eV (18%). At the Si and Ge of a channel, its barriers counted from H₂ in the gas were on average 0.33 eV too low (21%), and its energies to free an H atom 0.48 eV too high (18%). Some of the measured barriers count from H₂ dissolved in the oxide, which could move that first error by 0.1 eV (6%) either way. Those are all in Si, SiGe, SiC or SiO₂, and no other material's, passivant's or step's energy was checked. r²SCAN's anharmonic X–H stretches were on average 2.6% from 12 measured ones, some of them on free surfaces. That failed our check, as it did no better between like cases than predicting no change. Against 10 measured levels of dangling bonds at Si and SiC under SiO₂, HSE06 was 0.58 eV off on average (28% of the gap). That failed our check, as it did no better between like cases than predicting no change. On Si its +1/0 levels were on average 0.31 eV too low (28%), and its 0/−1 levels 0.13 eV too high (12%). On SiC those of a C adatom over a second-layer C, which may not be the measured centre, were 2.01 eV too high (62%). Against 46 measured levels of main-group defects in bulk crystals, placed in the middle of such stacks' channels, HSE06 gave a value for 43, and was 0.13 eV off on average (7% of the gap). That missed our marks, but beat predicting no change between like cases. Against 24 measured levels of transition metals placed likewise, HSE06 was 0.18 eV off on average (13% of the gap). That passed our check. Against 9 measured levels in insulators, which are less surely assigned, HSE06 gave a value for 7, and was 0.54 eV off on average (8% of the insulator's calculated gap), mostly too low. That missed our marks, but beat predicting no change between like cases. Against 36 measured valence offsets at insulators, HSE06 was 0.73 eV off on average (36% of their size), mostly too low. That missed our marks, but beat predicting no change between like cases. HSE06's isotropic hyperfine couplings were a median of 22% from 9 measured ones. That missed our marks, but beat predicting no change between like cases."], "members": [{"member": "F", "note": "In HSE06's charge +1 the passivated vacancy has moved or spread, by the test that the bare one has. Such a charge's energies and levels include that rearrangement. Bare: In HSE06's charge +2 and +1 every held start rebonded, so that the defect left the site at which it was made, or spread into the glass. A level to a charge that stayed includes that rearrangement, which needn't be undone when the carrier returns. Bare: In r²SCAN charge 0 lies 0.98 eV lower, by its relaxation alone, once the defect has moved to a site nearby, which isn't counted here. Bare: In charge −2 the atoms ended in different forms in HSE06 and r²SCAN, so part of their difference is one of structure. With the passivant: In HSE06 these atoms have left their sites in the clean stack, by up to 2.0 Å: in charge +3 and +2, O50; in charge +1, F251 and O50. The energies and levels of such a charge include that rearrangement. With the passivant: In HSE06's charge +3 and +2 the stack has rebonded well beyond the defect, and an atom over 5 Å away has moved by over 1 Å. Its energy and levels include that rearrangement. With the passivant: In HSE06's charge +3 the stack's own anions have bonded to each other (O116–O188), which takes two holes. A level that makes such a bond may be the stack's own, and the search reaches it beside only some defects.", "HSE06": 4.59, "HISS": 5.28, "TASK": 4.06, "r²SCAN": 3.76}, {"member": "N", "note": "In HSE06's charge +4 and +2 the passivated vacancy has moved or spread, by the test that the bare one has. Such a charge's energies and levels include that rearrangement. Bare: In HSE06's charge +2 and +1 every held start rebonded, so that the defect left the site at which it was made, or spread into the glass. A level to a charge that stayed includes that rearrangement, which needn't be undone when the carrier returns. Bare: In r²SCAN charge 0 lies 0.98 eV lower, by its relaxation alone, once the defect has moved to a site nearby, which isn't counted here. Bare: In charge −2 the atoms ended in different forms in HSE06 and r²SCAN, so part of their difference is one of structure. With the passivant: In HSE06's charge +5 every held start rebonded, so that the defect left the site at which it was made, or spread into the glass. A level to a charge that stayed includes that rearrangement, which needn't be undone when the carrier returns. With the passivant: In HSE06 these atoms have left their sites in the clean stack, by up to 3.7 Å: in charge +4, N251, O50, O74 and O245; in charge +3, O74; in charge +2, N251 and O50. The energies and levels of such a charge include that rearrangement. With the passivant: In charge +5 and +4 the atoms ended in different forms in HSE06 and r²SCAN, so part of their difference is one of structure. With the passivant: In HSE06's charge +4 and −1 the stack has rebonded well beyond the defect, and an atom over 5 Å away has moved by over 1 Å. Its energy and levels include that rearrangement. With the passivant: In HSE06 the far atoms' potential fits the model of charge +5 and +4 poorly, so its correction is less sure.", "HSE06": 2.49, "HISS": 3.13, "TASK": 1.45, "r²SCAN": 1.65}], "agreement": {"margin": 0.05, "HISS against HSE06": {"on_each_member's_sign": {"agree": 2, "disagree": 0}, "on_each_pair's_order": {"agree": 1, "disagree": 0}, "mean_difference": 0.665, "mean_absolute_difference_as_percent_of_the_mean_size": 18.8, "mean_absolute_difference_in_changes_between_members_as_percent_of_their_mean_size": 2.4}, "TASK against HSE06": {"on_each_member's_sign": {"agree": 2, "disagree": 0}, "on_each_pair's_order": {"agree": 1, "disagree": 0}, "mean_difference": -0.785, "mean_absolute_difference_as_percent_of_the_mean_size": 22.2, "mean_absolute_difference_in_changes_between_members_as_percent_of_their_mean_size": 24.3}, "r²SCAN against HSE06": {"on_each_member's_sign": {"agree": 2, "disagree": 0}, "on_each_pair's_order": {"agree": 1, "disagree": 0}, "mean_difference": -0.835, "mean_absolute_difference_as_percent_of_the_mean_size": 23.6, "mean_absolute_difference_in_changes_between_members_as_percent_of_their_mean_size": 0.5}}}, {"quantity": "the level 0/−1 with the passivant, in eV over the valence edge of amorphous ZrO₂", "methods_and_checks": ["Plane-wave PAW DFT, with waves that fade out about a cutoff of 510 eV and end at 561, the one k-point (¼, ¼, ¼) and 0.01 eV of Gaussian smearing. The meta-GGA r²SCAN and the screened hybrid HSE06 each relaxed all the atoms, at a fixed lattice. The learned potential PET-MAD proposed the forms. Each defect is in its lowest held charge, and a group such as OH is whole unless a note says otherwise. A layer's band edges are calculated apart, in the same functional on a k-mesh, and lined up by the potential at its inner atoms. They are the bulk material's, and lack a thin layer's confinement, though a monolayer's are those of the lone sheet. A crystal's have r²SCAN's shift from spin–orbit coupling, which nothing else has, and a glass's lie in the tails of its bands. Against 10 measured activation energies of H₂'s reaction with dangling bonds and of the H's loss, with zero-point terms, HSE06 was 0.35 eV off on average (16% of their size). That missed our marks, but beat predicting no change between like cases. The others' mean misses were: HISS 0.36 eV (17%), r²SCAN 0.39 eV (18%). At the Si and Ge of a channel, its barriers counted from H₂ in the gas were on average 0.33 eV too low (21%), and its energies to free an H atom 0.48 eV too high (18%). Some of the measured barriers count from H₂ dissolved in the oxide, which could move that first error by 0.1 eV (6%) either way. Those are all in Si, SiGe, SiC or SiO₂, and no other material's, passivant's or step's energy was checked. r²SCAN's anharmonic X–H stretches were on average 2.6% from 12 measured ones, some of them on free surfaces. That failed our check, as it did no better between like cases than predicting no change. Against 10 measured levels of dangling bonds at Si and SiC under SiO₂, HSE06 was 0.58 eV off on average (28% of the gap). That failed our check, as it did no better between like cases than predicting no change. On Si its +1/0 levels were on average 0.31 eV too low (28%), and its 0/−1 levels 0.13 eV too high (12%). On SiC those of a C adatom over a second-layer C, which may not be the measured centre, were 2.01 eV too high (62%). Against 46 measured levels of main-group defects in bulk crystals, placed in the middle of such stacks' channels, HSE06 gave a value for 43, and was 0.13 eV off on average (7% of the gap). That missed our marks, but beat predicting no change between like cases. Against 24 measured levels of transition metals placed likewise, HSE06 was 0.18 eV off on average (13% of the gap). That passed our check. Against 9 measured levels in insulators, which are less surely assigned, HSE06 gave a value for 7, and was 0.54 eV off on average (8% of the insulator's calculated gap), mostly too low. That missed our marks, but beat predicting no change between like cases. Against 36 measured valence offsets at insulators, HSE06 was 0.73 eV off on average (36% of their size), mostly too low. That missed our marks, but beat predicting no change between like cases. HSE06's isotropic hyperfine couplings were a median of 22% from 9 measured ones. That missed our marks, but beat predicting no change between like cases."], "members": [{"member": "F", "note": "In HSE06 these two charges are never the lowest together. In HSE06's charge +1 the passivated vacancy has moved or spread, by the test that the bare one has. Such a charge's energies and levels include that rearrangement. Bare: In HSE06's charge +2 and +1 every held start rebonded, so that the defect left the site at which it was made, or spread into the glass. A level to a charge that stayed includes that rearrangement, which needn't be undone when the carrier returns. Bare: In r²SCAN charge 0 lies 0.98 eV lower, by its relaxation alone, once the defect has moved to a site nearby, which isn't counted here. Bare: In charge −2 the atoms ended in different forms in HSE06 and r²SCAN, so part of their difference is one of structure. With the passivant: In HSE06 these atoms have left their sites in the clean stack, by up to 2.0 Å: in charge +3 and +2, O50; in charge +1, F251 and O50. The energies and levels of such a charge include that rearrangement. With the passivant: In HSE06's charge +3 and +2 the stack has rebonded well beyond the defect, and an atom over 5 Å away has moved by over 1 Å. Its energy and levels include that rearrangement. With the passivant: In HSE06's charge +3 the stack's own anions have bonded to each other (O116–O188), which takes two holes. A level that makes such a bond may be the stack's own, and the search reaches it beside only some defects.", "HSE06": 4.58, "HISS": 5.32, "TASK": 3.92, "r²SCAN": 3.71}, {"member": "H", "note": "In HSE06's charge +3 the passivant has left the vacancy's neighbours, and bonds only to O117. The vacancy has itself moved or spread, so that charge's energies and levels include a rearrangement, which the bare defect's may lack. In HSE06's charge +2 the passivant has left the vacancy's neighbours, and bonds only to O82. The vacancy has itself moved or spread, so that charge's energies and levels include a rearrangement, which the bare defect's may lack. In HSE06's charge +1 the passivated vacancy has moved or spread, by the test that the bare one has. Such a charge's energies and levels include that rearrangement. Bare: In HSE06's charge +2 and +1 every held start rebonded, so that the defect left the site at which it was made, or spread into the glass. A level to a charge that stayed includes that rearrangement, which needn't be undone when the carrier returns. Bare: In r²SCAN charge 0 lies 0.98 eV lower, by its relaxation alone, once the defect has moved to a site nearby, which isn't counted here. Bare: In charge −2 the atoms ended in different forms in HSE06 and r²SCAN, so part of their difference is one of structure. With the passivant: In r²SCAN charge +2 lies 0.47 eV lower, by its relaxation alone, once the defect has moved to a site nearby, which isn't counted here. With the passivant: In HSE06 these atoms have left their sites in the clean stack, by up to 2.9 Å: in charge +3 and +2, O50; in charge +1, H251 and O50. The energies and levels of such a charge include that rearrangement. With the passivant: In HSE06's charge +1 the stack has rebonded well beyond the defect, and an atom over 5 Å away has moved by over 1 Å. Its energy and levels include that rearrangement.", "HSE06": 4.65, "HISS": 5.38, "TASK": 4.41, "r²SCAN": 3.95}, {"member": "N", "note": "In HSE06 these two charges are never the lowest together. In HSE06's charge +4 and +2 the passivated vacancy has moved or spread, by the test that the bare one has. Such a charge's energies and levels include that rearrangement. Bare: In HSE06's charge +2 and +1 every held start rebonded, so that the defect left the site at which it was made, or spread into the glass. A level to a charge that stayed includes that rearrangement, which needn't be undone when the carrier returns. Bare: In r²SCAN charge 0 lies 0.98 eV lower, by its relaxation alone, once the defect has moved to a site nearby, which isn't counted here. Bare: In charge −2 the atoms ended in different forms in HSE06 and r²SCAN, so part of their difference is one of structure. With the passivant: In HSE06's charge +5 every held start rebonded, so that the defect left the site at which it was made, or spread into the glass. A level to a charge that stayed includes that rearrangement, which needn't be undone when the carrier returns. With the passivant: In HSE06 these atoms have left their sites in the clean stack, by up to 3.7 Å: in charge +4, N251, O50, O74 and O245; in charge +3, O74; in charge +2, N251 and O50. The energies and levels of such a charge include that rearrangement. With the passivant: In charge +5 and +4 the atoms ended in different forms in HSE06 and r²SCAN, so part of their difference is one of structure. With the passivant: In HSE06's charge +4 and −1 the stack has rebonded well beyond the defect, and an atom over 5 Å away has moved by over 1 Å. Its energy and levels include that rearrangement. With the passivant: In HSE06 the far atoms' potential fits the model of charge +5 and +4 poorly, so its correction is less sure.", "HSE06": 2.08, "HISS": 2.91, "TASK": 0.97}]}]}